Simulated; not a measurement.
{"formula": "SrNbNiAs2", "space_group": "I-4m2", "property": "optical response and colour of a metal", "method": {"name": "r²SCAN", "program": "dft", "known_error": "In our tests on 21 metals, its reflectance near 633 nm missed the measured one by 4 percentage points in the median, but by 19 to 28 in copper, TiN and AuAl₂, and in an earlier test by 38 in VN."}, "notes": ["The spectrum is that of independent particles, without local fields or spin–orbit coupling. The free electrons' damping isn't calculated, but taken as 0.1 eV. The transitions between bands are smeared by 0.1 eV, and their lifetimes, which would smooth peaks and dips, are left out.", "A reflectance is a flat surface's at normal incidence, and the colour is that of its mirror reflection in daylight. They and ε are means over polarisations. The film is free-standing and has that mean ε, and the sunlight is AM1.5G. The sphere is far smaller than the wavelength, and a value for a range is a mean over photon energy. The dip is the lowest clear local minimum from 390 to 750 nm, and its place is only rough.", "These are the figures of the magnetic order that is given, and can change much with that order. The plasma energy and colour can be far off if the moments are false.", "The lowest plasmon is taken as the first energy at which ε₁ rises through zero with an ε₂ under 2, or under 5 if that zero is sharp. The strongest peak of energy loss can lie far higher. Over 8 eV ε₁ often grazes zero, so the plasmon can be many eV wide, and another zero could have counted. Its energy hasn't been tested against measurement."], "caution": "The crystal's structure or ground state is in some doubt; see the notes after the results.", "structure": {"cell": {"a": 3.985, "c": 13.129}, "sites": [["Sr", "2a", 0, 0, 0], ["Nb", "2c", 0, 0.5, 0.25], ["Ni", "2d", 0, 0.5, 0.75], ["As", "4e", 0, 0, 0.3657]], "relaxed_in": "r²SCAN", "starting_structure": "a calculated one from the Alexandria database"}, "values": {"unscreened_plasma_energy_of_free_electrons_eV": 2.36, "least_unscreened_plasma_energy_over_polarisations_eV": 1.82, "polarisation_of_plasmon_and_onset": "across c", "lowest_plasmon_eV": 15.86, "interband_onset_eV": null, "reflectance_percent": {"450 nm": 38, "550 nm": 45, "633 nm": 40, "650 nm": 39}, "permittivity_at_633_nm": {"ε1": 12, "ε2": 12}, "dip_in_reflectance": {"wavelength_nm": 700, "reflectance_percent": 37}, "interband_ε2": {"0.5 eV": 8.7, "0.75 eV": 6.3, "1 eV": 9.3, "1.25 eV": 13, "1.5 eV": 13, "2 eV": 12, "3 eV": 9.5, "5 eV": 9.9}, "colour_CIELAB": {"L*": 72, "a*": -4, "b*": 6, "C*": 7}, "sunlight_absorbed_by_an_opaque_piece_percent": 60, "daylight_through_a_10_nm_film_percent": 29, "width_of_hyperbolic_range_eV": 0.0, "absorption_of_a_small_sphere_in_water_um2_per_um3": {"400 to 700 nm": 13, "700 to 1350 nm": 4.8}, "mean_interband_ε2_from_800_to_2500_nm": 10}, "ground_state": {"method": "r²SCAN", "program": "dft", "energy_above_hull_meV_per_atom": 85, "magnetic_order": "ferromagnetic", "kind_of_order_is_decided_in_this_method": false}, "notes_on_the_results": {"notes": ["The free electrons' plasma energy is 2.36 eV (2.6 across c and 1.8 along c). The plasmon is given for light polarised across c, where the crystal conducts best. That polarisation's ε₁ first rises through zero at 0.61 eV, but with an ε₂ of 12 that is too damped to count as a plasmon. The lowest zero that is sharp, or has little loss, is the plasmon at 15.86 eV.", "Up to 8 eV, the mean ε₂ of the transitions between bands has local peaks of 14 at 1.4 eV, 16 at 2.2 eV, 10 at 5.1 eV and 6.8 at 7.6 eV. For light polarised across c, the ε₂ of the transitions between bands is already over 1 at 0.3 eV, the lowest energy that is looked at, so no onset is given. A clear window, in which it stays under 1 just above the plasmon, is looked for only where the plasmon lies under 5 eV.", "The absorption of a small sphere of it in water has no strong, clear peak between 0.5 and 5 eV, but rises to 39 μm² per μm³ by 5 eV. The sphere's plasmon needs ε₁ near −3.5 and a small ε₂.", "From 6.43 eV to 7.25 eV, ε₁ is negative for one polarisation and positive for another, and that is the widest of several such stretches. But to count as hyperbolic it has to be larger in size than ε₂ in both, and no such range is 0.05 eV wide. Within that stretch it comes nearest at 6.68 eV, where ε is 1.4 + 5.5i across c and −2.4 + 5.9i along c.", "The remaining notes are on the crystal's structure and ground state.", "The magnetic order is undecided, since the lowest states are too close to rank with confidence. DFT often gives a metal weak moments that the real one lacks, so this one's may not be real."]}, "run_times": {"this_property": ["r²SCAN single point with independent-particle optics (5 atoms, 972 k-points, 486-point k-mesh for the optics, 83 bands, k·p interpolation between the k-points, spin-polarised): 2.5 min on 4 vCPUs (Intel Xeon)."]}}